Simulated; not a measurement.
{"formula": "SrPdBr5", "space_group": "C2/c", "property": "relaxed structure and formation energy", "method": {"name": "r²SCAN+rVV10", "program": "dft"}, "notes": ["A learned potential took the relaxation's first steps, and DFT finished it. No distortion of lower symmetry was looked for, except any that an order of spins or orbitals brings, so the crystal may be unstable against one.", "The hull is built from a list of measured and predicted phases of these elements, in the same method. Most of those were relaxed by a learned potential and then loosely by DFT, which in a few left the potential's cell as it was.", "In our tests the cohesive energies of 22 transition metals missed by 0.4 eV per atom on average, and a compound carries its elements' errors in proportion.", "A label such as Br1 counts that element's sites, in the structure's order.", "Our list of phases has no other structure of this formula, so none was compared.", "Its gap is called direct or indirect in the zone of the magnetic cell, which is twice as large as the crystal's primitive cell and folds its bands.", "r²SCAN+rVV10 can choose the wrong magnetic order, or give one to a crystal that really has none."], "caution": "Some of these results are doubtful; see the notes after them.", "structure": {"cell": {"a": 9.239, "b": 10.163, "c": 9.907, "beta": 111.77}, "sites": [["Sr", "4e", 0, 0.0679, 0.25], ["Pd", "4c", 0.25, 0.25, 0], ["Br", "4e", 0, 0.7675, 0.25], ["Br", "8f", 0.0693, 0.3218, 0.1158], ["Br", "8f", 0.2191, 0.0171, 0.0636]], "relaxed_in": "r²SCAN+rVV10", "before_relaxation": {"source": "a calculated one from the Alexandria database", "space_group": "C2/c", "cell": {"a": 9.446, "b": 10.728, "c": 9.912, "beta": 111.5}, "sites": [["Sr", "4e", 0, 0.0614, 0.25], ["Pd", "4c", 0.25, 0.25, 0], ["Br", "4e", 0, 0.7735, 0.25], ["Br", "8f", 0.0736, 0.3085, 0.1245], ["Br", "8f", 0.2235, 0.0252, 0.06]]}}, "values": {"formation_energy_eV_per_atom": -1.199, "energy_above_hull_meV_per_atom": 40, "cohesive_energy_eV_per_atom": 3.17, "band_gap_eV": 0.08, "gap_is_direct": false, "least_direct_gap_eV": 0.13, "density_g_per_cm3": 4.56, "volume_Å3_per_atom": 30.86, "magnetic_order": "antiferromagnetic", "kind_of_order_is_decided_in_this_method": true, "net_moment_μB_per_formula_unit": 0.0, "dimensions_of_bonding": 3, "is_polar": false, "nearest_neighbours_Å": {"Pd–Br": 2.46, "Sr–Br": 3.05}, "neighbours": {"Sr": "7 Br at 3.05 to 3.25 Å", "Pd": "6 Br (2 at 2.46, 2 at 2.49 and 2 at 2.69 Å) [PdBr₆ octahedron]", "Br1": "2 Pd at 2.69 Å (172° apart) and 1 Sr at 3.05 Å", "Br2": "1 Pd at 2.46 Å and 1 Sr at 3.08 Å", "Br3": "1 Pd at 2.49 Å and 2 Sr at 3.14 and 3.25 Å"}, "lowest_mixture_of_other_formulas": [{"formula": "PdBr3", "space_group": "C2/c", "share_of_atoms": 0.571, "formation_energy_eV_per_atom": -0.351, "structure_is_by_analogy": true}, {"formula": "SrBr2", "space_group": "P4/n", "share_of_atoms": 0.429, "formation_energy_eV_per_atom": -2.424, "structure_is_from": "the Materials Project"}], "energy_above_that_mixture_meV_per_atom": 40}, "notes_on_the_results": {"notes": ["Through its 7 Br, Sr shares edges with 2 Sr and 4 Pd. Through its 6 Br, Pd shares edges with 4 Sr, and corners with 2 Pd (Pd–Br–Pd 172°).", "The formation energy is relative to fcc Sr (ferromagnetic in r²SCAN+rVV10, unlike the real metal; the moments lower that metal by about 8 meV per Sr atom), fcc Pd (ferromagnetic in r²SCAN+rVV10, unlike the real metal; the moments lower that metal by about 10 meV per Pd atom) and solid Br₂.", "In r²SCAN+rVV10, a gap as narrow as this crystal's is often half the real one, or less."], "on_the_method": {"known_error": "On compounds with a large volume per atom in our tests, it missed measured formation enthalpies by 0.06 eV per atom and volumes by 1.7% on average. Its competing phases and elements may have used any of our builds. Put on one zero, their energies agreed within 0.13 meV per atom in nine of ten, but about one magnetic run in fifty ended in another state."}}, "run_times": {"relaxation_and_ground_state": ["The learned potential PET-MAD, first guess at the structure, which DFT may not use (14 atoms): 15 s on 4 vCPUs (AMD EPYC).", "r²SCAN+rVV10 single point, 9 runs: from 10 s (14 atoms, 60 k-points, light settings) to 2.5 min (28 atoms, 32 k-points, spin-polarised, light settings) on 4 vCPUs, summing to 5.6 min.", "r²SCAN+rVV10 single point, 4 runs: from 12 s (28 atoms, 24 k-points, spin-polarised, light settings) to 15 s (14 atoms, 245 k-points) on 16 vCPUs (AMD EPYC), summing to 56 s.", "r²SCAN+rVV10 single point (28 atoms, 120 k-points, spin-polarised): 4 s on one H100 GPU.", "r²SCAN+rVV10 relaxation (14 atoms, 96 k-points, 6 steps): 17 s on 16 vCPUs (AMD EPYC).", "r²SCAN+rVV10 single point (28 atoms, 48 k-points, spin-polarised): 2.9 min on 16 vCPUs (Intel Xeon).", "r²SCAN+rVV10 single point with band energies (28 atoms, 120 k-points, bands at 86 k-points, spin-polarised): 6 s on one H100 GPU.", "r²SCAN+rVV10 single point with band energies, 2 runs (28 atoms, 120 k-points, spin-polarised): 43 s (bands at 10 k-points) and 73 s (bands at 21 k-points) on 16 vCPUs (AMD EPYC).", "Together these used 2.0 vCPU-hours and 10 s of an H100."]}}